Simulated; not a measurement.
{"material": "amorphous Al₀.₆Mg₀.₄O₀.₉₅N₀.₂₄ on GaN", "family": "amorphous insulators on GaN and silicon carbide", "design": {"channel": "GaN", "host": "Al", "guest": "Mg", "share": 0.4, "nitrogen": 0.2}, "what": "one cell of amorphous Al₀.₆Mg₀.₄O₀.₉₅N₀.₂₄", "formula": "Al36Mg24N14O57", "method": "Quenched from the melt with the learned potential PET-MAD, which also gave the vibrations, and relaxed with its cell in r²SCAN (our DFT code). The gap with vibrations is from one snapshot, so its difference from the gap at rest is noisy. A gap is at Γ. It passes over one filled level for every 20 anions, and up to as many empty ones that are spread over fewer than ten atoms. The optical permittivity is from r²SCAN in VASP.", "check_against_measurements": {"summary": "Barriers for holes were compared with 18 photoemission values from three groups, mostly of simple oxides on GaN. A change of insulator within one group's values was 0.63 eV off, against 1.03 eV for predicting no change, but among the metal oxides alone it was hardly better than predicting no change. Barriers for electrons failed the same check (1.6 eV off, no better than no change), and oxynitrides, the interface's own dipole and the other properties are unchecked.", "properties": {"barrier for holes": {"bar": "missed, with an error in a change of 0.63 eV, where 0.5 was allowed and predicting no change gives 1.03", "least_change_taken_as_resolved": "0.65 eV"}}, "failed": {"barrier for electrons": "an error in a change of 1.63 eV, against a bar of 0.50 and 1.60 for predicting no change"}}, "known_limit": "Against 12 measured cases on GaN and SiC, ten of this method's conduction edges were within about 0.8 eV, as often high as low. MgO's was about 3 eV too low, and that of an oxide of Al and Ti 1.5 eV too high. So a change in the barrier for electrons between insulators was no better than predicting none.", "caveats": ["By our own rule, a cell is partly crystallised if its cations' strongest Bragg peak is over half a perfect crystal's. Glassy ones have 0.15 to 0.4 of it, and some lie between.", "The hybrid's gaps of these glasses can miss those of real films by about 2 eV either way. Silica's is 9.9 eV against a measured 8.9 (Afanas'ev and Stesmans, 2000), and MgO's barriers on GaN are 2.3 eV for holes and 0.1 for electrons, against a measured 1.2 and 2.8 (Supardan and colleagues, 2019)."], "quench_ps": 13.8, "partly_crystallised": false, "density_g_cm3": 2.774, "optical_permittivity_zz": 2.973, "gap_ev": {"r2scan": 3.292, "hse06": 4.162, "dielectric_dependent_pbe0": 5.629, "dielectric_dependent_pbe0_with_vibrations": 5.386}, "cations": {"Al": {"anions_around": 4.056, "median_bond_angstrom": 1.796}, "Mg": {"anions_around": 4.375, "median_bond_angstrom": 2.038}}, "largest_force_left_ev_angstrom": 0.02, "structure_from_learned_potential": {"lattice_angstrom": [[11.664, 0.0, 0.0], [0.0, 11.664, 0.0], [0.0, 0.0, 11.664]], "sites_fractional": [["O", 0.3701, 0.1914, 0.4535], ["O", 0.8451, 0.8529, 0.3851], ["Al", 0.6784, 0.662, 0.6355], ["O", 0.8278, 0.0899, 0.019], ["O", 0.7916, 0.5911, 0.0352], ["Al", 0.9786, 0.119, 0.3192], ["O", 0.0343, 0.992, 0.03], ["Mg", 0.2435, 0.1891, 0.704], ["O", 0.9228, 0.4468, 0.2225], ["Al", 0.0701, 0.6913, 0.3421], ["O", 0.4613, 0.9706, 0.8545], ["Al", 0.4867, 0.1714, 0.3587], ["O", 0.4237, 0.0524, 0.2784], ["Al", 0.3721, 0.6541, 0.6372], ["O", 0.0125, 0.4978, 0.6426], ["Al", 0.9716, 0.0544, 0.7045], ["O", 0.743, 0.3609, 0.0836], ["Al", 0.3497, 0.4429, 0.82], ["Al", 0.8583, 0.974, 0.4863], ["O", 0.4632, 0.9421, 0.4876], ["Al", 0.5835, 0.2577, 0.5705], ["Al", 0.2514, 0.5196, 0.0678], ["Al", 0.0885, 0.9315, 0.4517], ["Al", 0.338, 0.9089, 0.7949], ["O", 0.7559, 0.2946, 0.2981], ["O", 0.5617, 0.6319, 0.1228], ["Al", 0.7738, 0.4547, 0.9641], ["O", 0.122, 0.4075, 0.3449], ["O", 0.033, 0.2385, 0.9607], ["Mg", 0.0638, 0.4103, 0.9448], ["Al", 0.663, 0.9259, 0.174], ["O", 0.7973, 0.4854, 0.4384], ["O", 0.344, 0.4297, 0.4111], ["N", 0.6209, 0.894, 0.3161], ["O", 0.4386, 0.2654, 0.0532], ["N", 0.2081, 0.8602, 0.8695], ["Mg", 0.5436, 0.3184, 0.9307], ["O", 0.6616, 0.4209, 0.8656], ["Al", 0.3282, 0.9365, 0.5512], ["Al", 0.4717, 0.917, 0.3376], ["Mg", 0.2956, 0.2495, 0.955], ["Mg", 0.4618, 0.6044, 0.2519], ["O", 0.3981, 0.7842, 0.3031], ["Mg", 0.2624, 0.6898, 0.8566], ["Mg", 0.1108, 0.2892, 0.2245], ["Al", 0.9354, 0.4614, 0.3725], ["Al", 0.15, 0.441, 0.6771], ["N", 0.7322, 0.9288, 0.5664], ["O", 0.3165, 0.6609, 0.0365], ["N", 0.2722, 0.549, 0.7209], ["N", 0.5776, 0.0054, 0.0703], ["O", 0.396, 0.7598, 0.7574], ["N", 0.2003, 0.3205, 0.5808], ["Mg", 0.0603, 0.8964, 0.1731], ["Al", 0.8562, 0.7839, 0.2493], ["Mg", 0.7606, 0.8952, 0.7367], ["O", 0.9934, 0.5902, 0.4196], ["O", 0.2681, 0.427, 0.9508], ["O", 0.4991, 0.2893, 0.2696], ["O", 0.219, 0.8972, 0.1267], ["Mg", 0.4807, 0.1307, 0.7955], ["N", 0.3858, 0.2851, 0.8048], ["Mg", 0.5941, 0.0264, 0.551], ["N", 0.2209, 0.648, 0.3195], ["Mg", 0.7875, 0.2455, 0.4483], ["Al", 0.0218, 0.2317, 0.8076], ["Mg", 0.4161, 0.0898, 0.1011], ["O", 0.2654, 0.2307, 0.2069], ["Mg", 0.2579, 0.1156, 0.3448], ["Mg", 0.6227, 0.4492, 0.7034], ["N", 0.9986, 0.7366, 0.2099], ["O", 0.3238, 0.0102, 0.6812], ["Al", 0.4759, 0.4856, 0.4617], ["O", 0.9099, 0.46, 0.8975], ["O", 0.2825, 0.0845, 0.9886], ["N", 0.8944, 0.1868, 0.7302], ["O", 0.5354, 0.7612, 0.9424], ["O", 0.7019, 0.9516, 0.8871], ["O", 0.5353, 0.6054, 0.6719], ["O", 0.0351, 0.978, 0.3159], ["N", 0.3413, 0.4771, 0.1883], ["Mg", 0.27, 0.7558, 0.1806], ["O", 0.229, 0.9809, 0.4496], ["Al", 0.7002, 0.8391, 0.4383], ["Al", 0.9693, 0.1341, 0.0474], ["Al", 0.709, 0.6824, 0.1169], ["Al", 0.1917, 0.9643, 0.9931], ["O", 0.4145, 0.622, 0.4879], ["N", 0.7751, 0.8335, 0.1154], ["N", 0.9642, 0.2031, 0.1872], ["O", 0.9203, 0.9391, 0.7964], ["O", 0.5746, 0.5178, 0.3467], ["Al", 0.5651, 0.9096, 0.9415], ["Al", 0.3167, 0.7194, 0.4196], ["N", 0.4898, 0.3797, 0.5735], ["Al", 0.0965, 0.3081, 0.4646], ["O", 0.302, 0.7826, 0.5581], ["O", 0.9473, 0.3365, 0.4677], ["Al", 0.3814, 0.3239, 0.1818], ["O", 0.7574, 0.6611, 0.2638], ["O", 0.6779, 0.6947, 0.4874], ["O", 0.6258, 0.1816, 0.8872], ["Al", 0.2442, 0.4925, 0.3169], ["Mg", 0.858, 0.4246, 0.5913], ["O", 0.9921, 0.9813, 0.5646], ["O", 0.7687, 0.5499, 0.6749], ["Al", 0.4667, 0.6422, 0.0078], ["O", 0.6075, 0.168, 0.4486], ["O", 0.4602, 0.5608, 0.8809], ["Mg", 0.6346, 0.372, 0.2297], ["O", 0.1058, 0.1098, 0.7562], ["O", 0.0812, 0.7842, 0.4635], ["Mg", 0.956, 0.5814, 0.123], ["Mg", 0.916, 0.5697, 0.7705], ["Mg", 0.0217, 0.6586, 0.5726], ["Al", 0.5314, 0.6949, 0.8007], ["Mg", 0.8623, 0.9301, 0.9678], ["O", 0.1151, 0.3513, 0.7941], ["Mg", 0.0546, 0.8414, 0.7905], ["O", 0.1042, 0.1836, 0.3799], ["Al", 0.7084, 0.5856, 0.3838], ["O", 0.7183, 0.3186, 0.6073], ["O", 0.6633, 0.7578, 0.7492], ["Al", 0.8505, 0.3164, 0.1874], ["Al", 0.6868, 0.0826, 0.977], ["O", 0.99, 0.71, 0.7274], ["O", 0.1026, 0.5167, 0.0713], ["O", 0.5829, 0.1431, 0.6679], ["Mg", 0.7302, 0.2117, 0.7502], ["O", 0.8619, 0.1023, 0.4117], ["Al", 0.3447, 0.324, 0.5215]]}, "structure_after_r2scan": {"lattice_angstrom": [[11.396, -0.383, -0.001], [-0.383, 11.612, 0.129], [-0.001, 0.129, 12.059]], "sites_fractional": [["O", 0.3721, 0.2118, 0.4419], ["O", 0.8446, 0.8587, 0.3827], ["Al", 0.6817, 0.6779, 0.6389], ["O", 0.8311, 0.0837, 0.0246], ["O", 0.8011, 0.5857, 0.0423], ["Al", 0.9879, 0.1192, 0.3118], ["O", 0.0407, 0.9876, 0.0346], ["Mg", 0.2346, 0.219, 0.7136], ["O", 0.9148, 0.4419, 0.2266], ["Al", 0.071, 0.6938, 0.3424], ["O", 0.4621, 0.9644, 0.8649], ["Al", 0.4973, 0.2004, 0.3606], ["O", 0.4436, 0.0736, 0.2875], ["Al", 0.3716, 0.6618, 0.6428], ["O", 0.011, 0.4975, 0.6337], ["Al", 0.9676, 0.0482, 0.6968], ["O", 0.7652, 0.3415, 0.0569], ["Al", 0.3433, 0.4509, 0.8254], ["Al", 0.8568, 0.9787, 0.481], ["O", 0.4669, 0.962, 0.4962], ["Al", 0.584, 0.2761, 0.5816], ["Al", 0.241, 0.5142, 0.0701], ["Al", 0.0906, 0.9356, 0.454], ["Al", 0.3409, 0.8981, 0.801], ["O", 0.7372, 0.2515, 0.2544], ["O", 0.5641, 0.5958, 0.1218], ["Al", 0.782, 0.4585, 0.9583], ["O", 0.1085, 0.4121, 0.3504], ["O", 0.0364, 0.2324, 0.9533], ["Mg", 0.0649, 0.4083, 0.9355], ["Al", 0.6574, 0.9186, 0.1779], ["O", 0.7873, 0.4636, 0.4279], ["O", 0.3478, 0.4477, 0.4091], ["N", 0.6161, 0.892, 0.3189], ["O", 0.4591, 0.2836, 0.0548], ["N", 0.2048, 0.8533, 0.8745], ["Mg", 0.5372, 0.3219, 0.9106], ["O", 0.6598, 0.4386, 0.8692], ["Al", 0.3312, 0.9423, 0.5632], ["Al", 0.4747, 0.9388, 0.3523], ["Mg", 0.2965, 0.2483, 0.9559], ["Mg", 0.4818, 0.4957, 0.2401], ["O", 0.3646, 0.8327, 0.3262], ["Mg", 0.2049, 0.685, 0.8086], ["Mg", 0.1337, 0.2939, 0.2272], ["Al", 0.9387, 0.4565, 0.37], ["Al", 0.1463, 0.4393, 0.6695], ["N", 0.7282, 0.9308, 0.5627], ["O", 0.3284, 0.6486, 0.0702], ["N", 0.2677, 0.5468, 0.7189], ["N", 0.575, 0.0008, 0.0755], ["O", 0.3954, 0.7585, 0.7604], ["N", 0.197, 0.3263, 0.5752], ["Mg", 0.0803, 0.902, 0.1782], ["Al", 0.8573, 0.7864, 0.2523], ["Mg", 0.7483, 0.9133, 0.739], ["O", 0.9851, 0.5917, 0.421], ["O", 0.2576, 0.4245, 0.9531], ["O", 0.5013, 0.3166, 0.2609], ["O", 0.2455, 0.9064, 0.1221], ["Mg", 0.4652, 0.1215, 0.793], ["N", 0.3828, 0.2931, 0.81], ["Mg", 0.6034, 0.0434, 0.5539], ["N", 0.2222, 0.6487, 0.3248], ["Mg", 0.7804, 0.2466, 0.4076], ["Al", 0.0139, 0.2196, 0.8075], ["Mg", 0.3834, 0.0509, 0.1179], ["O", 0.269, 0.1902, 0.1964], ["Mg", 0.2611, 0.1139, 0.3537], ["Mg", 0.6269, 0.4637, 0.711], ["N", 0.0029, 0.7431, 0.2144], ["O", 0.3358, 0.0043, 0.6934], ["Al", 0.4747, 0.5125, 0.4771], ["O", 0.9147, 0.4651, 0.8841], ["O", 0.2879, 0.0848, 0.9796], ["N", 0.8834, 0.1668, 0.7338], ["O", 0.539, 0.7547, 0.9496], ["O", 0.7005, 0.9541, 0.893], ["O", 0.5349, 0.6108, 0.6783], ["O", 0.0543, 0.9845, 0.3155], ["N", 0.2994, 0.437, 0.1905], ["Mg", 0.2887, 0.7587, 0.1918], ["O", 0.23, 0.9972, 0.4723], ["Al", 0.6946, 0.8383, 0.4376], ["Al", 0.9779, 0.1304, 0.0503], ["Al", 0.7115, 0.6655, 0.1245], ["Al", 0.1952, 0.9589, 0.9871], ["O", 0.4106, 0.6417, 0.5017], ["N", 0.7684, 0.8263, 0.1221], ["N", 0.9786, 0.2053, 0.1826], ["O", 0.9158, 0.9263, 0.7859], ["O", 0.5681, 0.54, 0.3661], ["Al", 0.5617, 0.9054, 0.9517], ["Al", 0.3122, 0.731, 0.4279], ["N", 0.487, 0.392, 0.5741], ["Al", 0.0891, 0.3063, 0.4647], ["O", 0.2941, 0.7877, 0.5683], ["O", 0.937, 0.3293, 0.4662], ["Al", 0.3736, 0.3031, 0.1744], ["O", 0.7634, 0.654, 0.2672], ["O", 0.6897, 0.693, 0.4918], ["O", 0.6237, 0.1833, 0.8909], ["Al", 0.239, 0.4963, 0.3207], ["Mg", 0.8506, 0.4304, 0.5813], ["O", 0.991, 0.9834, 0.5589], ["O", 0.7794, 0.5715, 0.6686], ["Al", 0.4675, 0.6323, 0.0148], ["O", 0.6151, 0.1976, 0.4572], ["O", 0.454, 0.5605, 0.8856], ["Mg", 0.6214, 0.2833, 0.1446], ["O", 0.1035, 0.1075, 0.7523], ["O", 0.0862, 0.7871, 0.4591], ["Mg", 0.9573, 0.5834, 0.1294], ["Mg", 0.9264, 0.5703, 0.76], ["Mg", 0.0365, 0.6593, 0.5679], ["Al", 0.5289, 0.6933, 0.8088], ["Mg", 0.8534, 0.9221, 0.978], ["O", 0.1109, 0.3449, 0.7835], ["Mg", 0.057, 0.8526, 0.7885], ["O", 0.1116, 0.1919, 0.3771], ["Al", 0.7133, 0.5827, 0.3893], ["O", 0.7128, 0.3397, 0.641], ["O", 0.6653, 0.7635, 0.7555], ["Al", 0.8558, 0.3083, 0.1745], ["Al", 0.6879, 0.0832, 0.9763], ["O", 0.0467, 0.7006, 0.7317], ["O", 0.0911, 0.5221, 0.0577], ["O", 0.5754, 0.1508, 0.6698], ["Mg", 0.7257, 0.2158, 0.755], ["O", 0.8659, 0.104, 0.3999], ["Al", 0.3437, 0.3351, 0.5141]]}, "run_times": ["r²SCAN and HSE06 on the channel's crystal in our DFT code (4 atoms): 11 s on 16 vCPUs (Intel Xeon).", "melt, quench and vibrations of the glass with PET-MAD, 6 runs (131 atoms): 2,327 to 3,266 s each on 4 vCPUs (AMD EPYC).", "r²SCAN relaxation of the glass in our DFT code, 6 runs (131 atoms): 96 to 586 s each on 16 vCPUs (AMD EPYC, Intel Xeon).", "levels of the glass in our DFT code, once with HSE06 and twice with dielectric-dependent PBE0, 6 runs (131 atoms): 287 to 531 s each on 16 vCPUs (AMD EPYC, Intel Xeon).", "melt and quench of the insulator on the channel with PET-MAD, 10 runs (318 atoms): 1,454 to 3,241 s each on 16 vCPUs (AMD EPYC, Intel Xeon).", "r²SCAN relaxation of the stack in our DFT code, 10 runs (408 atoms): 329 to 1,126 s each on 16 vCPUs (AMD EPYC, Intel Xeon)."]}